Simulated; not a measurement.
{"formula": "BiMgO3", "space_group": "R-3", "property": "electric field gradients and quadrupole couplings", "method": {"name": "r²SCAN", "program": "dft", "known_error": "In our tests on 74 crystals, 83 quadrupole couplings of various elements lay typically 10% from the measured ones, and within 25% four times in five, though small ones can be far off."}, "notes": ["The gradients are for atoms at rest. Vzz is the tensor's principal value of largest size. A coupling is the size of eQVzz/h, for the isotope's tabulated quadrupole moment Q (Stone, IAEA, INDC(NDS)-0833, 2021, and for Bi arXiv:2503.19488). A site's number counts its element's sites in the structure's order. The gradients are calculated with harder PAW data than usual, which can change the gradients at elements other than Bi by about a tenth.", "Spin–orbit coupling is left out, which can move the gradients at and beside Bi. In our tests it moved some heavy elements' by next to nothing, and Bi's in Bi₂Se₃ by over half.", "The remaining notes are on the crystal's structure and ground state.", "The gap in r²SCAN is typically 20 to 30% too narrow, by our tests."], "caution": "The crystal's structure or ground state is in some doubt; see the notes after the results.", "values": {"sites": {"Bi1": {"Vzz_1e21_V_per_m2": -16.6, "asymmetry": 0.0, "Vzz_axis": "along c", "isotope": "209Bi", "quadrupole_coupling_size_MHz": 169, "highest_NQR_line_MHz": 28.2}, "Bi2": {"Vzz_1e21_V_per_m2": 9.4, "asymmetry": 0.0, "Vzz_axis": "along c", "isotope": "209Bi", "quadrupole_coupling_size_MHz": 95.9, "highest_NQR_line_MHz": 16.0}, "Mg": {"Vzz_1e21_V_per_m2": 1.53, "asymmetry": 0.0, "isotope": "25Mg", "quadrupole_coupling_size_MHz": 7.38, "highest_NQR_line_MHz": 2.21}, "O": {"Vzz_1e21_V_per_m2": 9.65, "asymmetry": 0.25, "isotope": "17O", "quadrupole_coupling_size_MHz": 5.97, "highest_NQR_line_MHz": 1.77}}}, "structure": {"cell": {"a": 5.568, "c": 15.047}, "sites": [["Bi", "3a", 0, 0, 0], ["Bi", "3b", 0, 0, 0.5], ["Mg", "6c", 0, 0, 0.1986], ["O", "18f", 0.0157, 0.2981, 0.9088]], "relaxed_in": "r²SCAN", "starting_structure": "a guess, made by putting other elements into another crystal's structure, and relaxing or resizing it with learned potentials"}, "ground_state": {"method": "r²SCAN", "program": "dft", "energy_above_hull_meV_per_atom": 99, "magnetic_order": "none"}, "notes_on_the_results": {"notes": ["By Löwdin's projections, Bi1's p orbital along the axis of Vzz holds 0.60 electrons, and the two across it 0.56 each on average; Bi2's p orbital along the axis of Vzz holds 0.52 electrons, and the two across it 0.56 each on average. These counts move charge from anions to cations, so they compare only between sites with like neighbours, and to about 0.03 electron. In our tests an imbalance of under 0.2 electron followed the gradient poorly.", "The remaining notes are on the crystal's structure and ground state.", "Learned potentials relaxed some other structures of this formula and put them higher, and DFT didn't calculate them, so one may still be lower."]}, "run_times": {"this_property": ["r²SCAN single point with electric field gradients (10 atoms, 7×7×7 k-mesh, 800 eV cutoff): 20 s on 4 vCPUs (AMD EPYC).", "r²SCAN single point (10 atoms, 7×7×7 k-mesh): 12 s on 4 vCPUs (AMD EPYC).", "Together these used 2.1 vCPU-minutes."]}}